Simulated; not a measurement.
{"formula": "Cu2HfTeSeS", "space_group": "C2/m", "property": "refractive index and optical absorption", "method": {"name": "r²SCAN by independent particles, moved to HSE06's gap, without excitons, local fields, phonons or spin–orbit coupling", "program": "dft", "known_error": "In our tests on 54 crystals with direct gaps over 1.2 eV, it missed the refractive index measured below the gap by 3% on average, while Abbe numbers were about a quarter too high, and absorption near the edge was often only half the measured."}, "notes": ["If p, d or f levels of Te form a band edge, spin–orbit coupling mixes them, which can shrink the spread between polarisations.", "The onsets share the error of HSE06's gap. In our tests on nine compounds of Cu with an early transition metal, HSE06 was usually too wide, by 0.3 eV on average, and in two such oxides of Ag it was within 0.25.", "Coordinates of k are in the reciprocal axes of the conventional cell.", "The remaining notes are on the crystal's structure and ground state.", "r²SCAN puts Cu's and Ag's filled d levels too high, so such a compound's gap is typically 0.6 to 1.1 eV too narrow, and can close."], "caution": "Some of these results are doubtful; see the notes after them.", "structure": {"cell": {"a": 19.319, "b": 3.925, "c": 7.222, "beta": 99.31}, "sites": [["Cu", "4i", 0.0424, 0, 0.163], ["Cu", "4i", 0.2896, 0, 0.5751], ["Hf", "4i", 0.3616, 0, 0.9511], ["Te", "4i", 0.2512, 0, 0.2176], ["Se", "4i", 0.4174, 0, 0.6542], ["S", "4i", 0.0811, 0, 0.8711]], "relaxed_in": "r²SCAN", "starting_structure": "a calculated one from the Open Quantum Materials Database"}, "values": {"refractive_index_at_long_wavelengths": 3.11, "electronic_permittivity": 9.68, "refractive_index_at_589_nm": 3.65, "refractive_index_at_589_nm_by_polarisation": {"along b": 3.32, "at 7° from a": 3.39, "nearly perpendicular to the ab plane": 4.19}, "birefringence_at_long_wavelengths": 0.396, "birefringence_at_589_nm": 0.871, "abbe_number": null, "onset_of_direct_absorption_at_1_per_μm_eV": 1.23, "onset_above_band_gap_eV": 0.25, "onset_of_direct_absorption_at_10_per_μm_eV": 2.06, "direct_absorption_at_589_nm_per_μm": 13, "efficiency_of_an_ideal_solar_cell_0.5_μm_thick_by_direct_absorption_percent": 24.2}, "ground_state": {"method": "r²SCAN", "program": "dft", "energy_above_hull_meV_per_atom": 60, "magnetic_order": "none"}, "notes_on_the_results": {"notes": ["Every transition is moved up by 0.48 eV, which makes the least direct gap 1.23 eV, as in HSE06. The band gap in HSE06 is 0.98 eV, and without phonons nothing is absorbed between the two.", "The transition across r²SCAN's least direct gap, at a point near k = (0.5, 0, 0.06), is allowed: its Kane energy 2|p|²/m is 1.62 eV, as a mean over polarisations.", "Some polarisation reaches 1 per μm at 1.23 eV, and at 1.77 eV all of them do, a spread of 0.55 eV. The first polarisation lies along b and the last at 19° from c, 90° apart.", "Up to 8 eV, the mean ε₂, smoothed by 0.1 eV, has peaks of 11 at 3.2 eV and 8.1 at 4.6 eV.", "Light of 589 nm lies above the direct gap, so the index there is the real part of a complex one, which we haven't tested and which can change fast with the wavelength. The mean index rises by 0.1668 from 656 to 486 nm, for an Abbe number of 15.8, which doesn't count, since the crystal absorbs at or near those wavelengths.", "Sunlight (AM1.5G) offers 49.6 mA/cm² above the band gap of 0.98 eV, of which a film 500 nm thick on a mirror, with no reflection at its front, absorbs 38.6 by direct transitions. With only the radiative loss of a perfect absorber with that gap, a film's efficiency would be 24.2%.", "Spin–orbit coupling, which is left out, narrows the least direct gap by 0.08 eV, and may move the onsets by as much."]}, "run_times": {"this_property": ["HSE06 single point with band energies (12 atoms, 64 k-points, bands at 5 k-points): 48 s on 16 vCPUs (AMD EPYC).", "HSE06 single point (12 atoms, 64 k-points): 28 s on 16 vCPUs (AMD EPYC).", "r²SCAN single point with independent-particle optics (12 atoms, 135 k-points, 163 bands, k·p interpolation between the k-points): 2.2 min on 4 vCPUs (AMD EPYC).", "r²SCAN single point with independent-particle optics (12 atoms, 135 k-points, 1 k-point for the optics, 28 empty bands): 57 s on 4 vCPUs (AMD EPYC).", "Together these used 33 vCPU-minutes."]}}